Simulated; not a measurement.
{"material": "amorphous Hf₆₅Si₁₉Ba₁₆ oxide", "family": "amorphous high-κ oxides", "design": {"base": "Hf", "second": "Ba", "second_percent": 16, "third": "Si", "third_percent": 19, "fourth": null, "fourth_percent": 0, "nitrogen": 0}, "nominal_atomic_percent": {"Ba": 5.63, "Hf": 22.89, "O": 64.79, "Si": 6.69}, "method": "One cell of this glass, which learned potentials quenched from the melt and DFT then relaxed. One cell's values scatter about the glass's. Springs kept the hot anions from pairing. So fast a quench leaves more disorder than a real glass has, and the composition may really crystallise or unmix. VASP then calculated the cells in r²SCAN+rVV10 at one k-point, without spin. A cell counts as relaxed if no force is over 0.15 eV/Å. A learned potential proposes how the ions follow a strain or a field, and directions in which it slides are pinned. That can leave one cell's modulus a fifth too high. The moduli are Voigt's averages, an upper bound. Neighbours are counted within 1.32 times the cation's usual distance to its three nearest anions, and their means are over the cations. The mean bond length averages each kind of bond's median. The formation energy is from the elements' crystals and molecules, whose runs had their own cutoff and k-meshes, with no correction. The electrons' responses are plain r²SCAN's. The spectrum is of independent electrons on a finer mesh, with the empty bands raised by HSE06's shift. Tauc's line is fitted where α is 30,000 to 200,000 per cm, and no gap is given where it ends well below the cells' lowest transitions. The index is at 633 nm, from ε∞ in a finite field, with that spectrum's dispersion.", "check_against_measurements": {"summary": "Against measurements on dense films and bulk glasses of oxides and oxynitrides, this method's mean error, and its root-mean-square error in a change, were: density 1% low and 5% (45 cases); Young's modulus 18% low and 21% (29 cases); index 1% high and 3% (34 cases); dielectric constant κ 3% low and 37% (76 cases); Tauc gap 13% low and 23% (31 cases, and 1 with no value). Over amorphous materials of all sorts, they were 1% high and 2% for 50 bond lengths, and 1% high and 13% for 53 coordination numbers. No formation energy or thermal conductivity was compared.", "properties": {"density": {"bar": "met", "least_change_taken_as_resolved": "12%"}, "Young's modulus": {"bar": "missed, with an error in a change of 21% (23% among films), against a bar of 11% and 64% for predicting no change", "least_change_taken_as_resolved": "26%"}, "refractive index": {"bar": "missed, with an error in a change of 4.1% among films, against a bar of 3.5% and 19% for predicting no change", "least_change_taken_as_resolved": "7%"}, "dielectric constant κ": {"bar": "missed, with an error in a change of 37% (45% among films), against a bar of 15% and 90% for predicting no change", "least_change_taken_as_resolved": "57%"}, "Tauc gap": {"bar": "missed, with an error in a change of 23%, against a bar of 9% and 39% for predicting no change", "least_change_taken_as_resolved": "26%"}, "mean bond length": {"bar": "missed, with an error in a change of 2.7% among films, against a bar of 2% and 22% for predicting no change", "least_change_taken_as_resolved": "4%"}, "mean coordination number": {"bar": "missed, with an error in a change of 13% (15% among films), against a bar of 10% and 69% for predicting no change", "least_change_taken_as_resolved": "17%"}}}, "atoms_in_the_cell": {"Ba": 6, "Hf": 23, "O": 66, "Si": 7}, "density_g_per_cm3": 7.108, "youngs_modulus_gpa": 93.534, "mean_coordination": 5.889, "mean_bond_length_angstrom": 2.184, "formation_energy_ev_per_atom": -3.523, "static_dielectric_constant": 13.941, "refractive_index": 1.899, "tauc_gap_ev": 5.715, "bulk_modulus_gpa": 80.276, "shear_modulus_gpa": 35.815, "electronic_dielectric_constant": 3.519, "hse06_gap_between_levels_at_gamma_ev": 5.263, "failures": [], "structure_from_the_learned_potential": {"cubic_cell_side_angstrom": 11.343, "positions_angstrom": {"Ba": [[1.865, 6.247, 9.094], [4.513, 4.5, 4.486], [2.695, 9.489, 0.421], [7.372, 7.034, 3.273], [6.098, 6.205, 7.209], [8.198, 10.673, 5.448]], "Hf": [[0.016, 8.132, 6.014], [0.558, 2.23, 6.071], [8.265, 2.186, 0.156], [4.947, 2.261, 1.776], [10.283, 4.187, 3.88], [7.317, 0.321, 9.086], [7.641, 10.676, 1.747], [3.486, 5.658, 1.241], [1.531, 1.463, 2.722], [5.847, 6.441, 11.118], [8.853, 5.222, 9.917], [8.335, 2.941, 6.661], [9.183, 8.599, 8.504], [4.906, 10.818, 3.521], [0.597, 6.885, 3.146], [3.494, 7.97, 4.115], [9.666, 5.723, 6.763], [5.501, 3.347, 10.111], [2.345, 2.206, 10.456], [0.155, 4.376, 0.192], [10.716, 9.623, 2.338], [3.881, 10.671, 8.484], [0.89, 10.646, 8.366]], "O": [[9.148, 10.661, 9.348], [7.213, 2.282, 9.611], [2.427, 9.352, 8.873], [9.992, 1.347, 10.834], [5.775, 0.326, 1.903], [3.72, 3.811, 2.164], [1.631, 0.817, 4.858], [8.04, 4.99, 5.793], [9.119, 10.52, 3.143], [4.456, 4.887, 10.862], [7.428, 8.789, 0.954], [0.055, 0.907, 7.388], [5.444, 0.747, 7.857], [9.318, 7.911, 6.364], [10.362, 3.576, 5.974], [8.667, 6.619, 8.376], [6.417, 3.112, 0.591], [5.54, 6.083, 1.743], [3.861, 4.965, 7.172], [8.22, 1.093, 7.407], [2.731, 0.074, 7.047], [5.607, 10.324, 9.695], [9.642, 10.365, 0.697], [0.169, 6.465, 7.162], [11.02, 9.062, 7.979], [5.572, 0.578, 5.217], [0.754, 11.118, 2.263], [1.753, 3.4, 7.045], [3.362, 10.004, 4.895], [1.668, 7.479, 4.92], [4.005, 7.32, 0.001], [8.456, 2.13, 4.719], [7.504, 0.288, 11.171], [3.5, 1.042, 2.798], [7.385, 9.546, 7.989], [0.234, 10.639, 10.263], [4.075, 9.18, 2.646], [10.552, 5.984, 4.672], [10.752, 5.722, 10.26], [7.977, 6.417, 0.169], [3.942, 2.409, 6.285], [9.683, 7.77, 1.766], [0.983, 9.933, 6.129], [6.246, 7.674, 9.491], [5.036, 7.047, 4.826], [8.527, 4.048, 2.971], [6.685, 4.984, 9.715], [9.11, 4.148, 8.159], [6.326, 2.935, 6.566], [1.719, 5.594, 0.373], [10.858, 8.531, 4.054], [0.366, 2.712, 3.907], [6.641, 9.864, 3.511], [2.715, 6.43, 2.975], [4.2, 2.058, 11.224], [9.403, 3.855, 0.02], [8.205, 1.57, 2.121], [0.966, 8.322, 1.869], [9.416, 8.222, 10.416], [1.355, 2.396, 0.921], [3.726, 2.982, 8.904], [1.115, 3.617, 9.923], [6.179, 2.824, 3.363], [4.837, 9.016, 7.645], [2.481, 0.444, 9.598], [11.285, 5.034, 2.32]], "Si": [[6.011, 9.042, 8.74], [5.378, 1.606, 6.448], [3.331, 3.476, 7.394], [7.785, 2.628, 3.317], [10.082, 11.097, 10.65], [2.202, 10.846, 5.623], [8.713, 7.875, 0.47]]}}, "structure_relaxed_by_dft": {"cubic_cell_side_angstrom": 11.303, "positions_angstrom": {"Ba": [[1.844, 6.332, 9.092], [4.598, 4.508, 4.464], [2.705, 9.5, 0.424], [7.372, 7.039, 3.317], [6.083, 6.241, 7.203], [8.185, 10.571, 5.431]], "Hf": [[0.0, 8.11, 5.977], [0.553, 2.26, 6.031], [8.24, 2.179, 0.137], [4.922, 2.228, 1.756], [10.212, 4.183, 3.866], [7.292, 0.303, 9.04], [7.627, 10.635, 1.745], [3.46, 5.619, 1.258], [1.541, 1.509, 2.71], [5.835, 6.377, 11.128], [8.827, 5.217, 9.884], [8.307, 2.918, 6.641], [9.133, 8.567, 8.465], [4.887, 10.757, 3.497], [0.558, 6.871, 3.109], [3.457, 7.934, 4.085], [9.627, 5.689, 6.731], [5.484, 3.317, 10.054], [2.326, 2.213, 10.399], [0.16, 4.365, 0.194], [10.705, 9.627, 2.325], [3.858, 10.633, 8.475], [0.874, 10.597, 8.322]], "O": [[9.136, 10.615, 9.29], [7.206, 2.272, 9.557], [2.394, 9.295, 8.816], [9.971, 1.328, 10.788], [5.764, 0.31, 1.88], [3.669, 3.752, 2.193], [1.635, 0.849, 4.829], [7.985, 4.984, 5.747], [9.103, 10.511, 3.138], [4.433, 4.827, 10.865], [7.426, 8.724, 0.997], [0.076, 0.927, 7.343], [5.42, 0.734, 7.835], [9.241, 7.913, 6.336], [10.315, 3.606, 5.959], [8.626, 6.589, 8.34], [6.394, 3.083, 0.58], [5.508, 6.028, 1.8], [3.89, 4.967, 7.153], [8.187, 1.064, 7.355], [2.749, 0.059, 7.01], [5.562, 10.297, 9.712], [9.603, 10.299, 0.691], [0.146, 6.441, 7.128], [10.977, 9.006, 7.947], [5.54, 0.541, 5.196], [0.758, 11.132, 2.226], [1.745, 3.434, 7.0], [3.317, 9.967, 4.834], [1.632, 7.461, 4.895], [4.002, 7.271, 0.018], [8.479, 2.147, 4.685], [7.495, 0.273, 11.113], [3.485, 0.99, 2.751], [7.326, 9.522, 7.994], [0.244, 10.54, 10.239], [4.081, 9.116, 2.611], [10.484, 5.993, 4.64], [10.716, 5.727, 10.222], [7.965, 6.359, 0.212], [3.918, 2.404, 6.244], [9.715, 7.718, 1.765], [0.961, 9.918, 6.097], [6.271, 7.65, 9.544], [5.016, 7.062, 4.829], [8.47, 4.041, 2.914], [6.659, 4.961, 9.693], [9.069, 4.125, 8.132], [6.305, 2.906, 6.522], [1.687, 5.624, 0.402], [10.798, 8.53, 4.032], [0.358, 2.737, 3.89], [6.636, 9.816, 3.494], [2.679, 6.385, 2.98], [4.176, 2.025, 11.168], [9.384, 3.834, 0.005], [8.198, 1.549, 2.099], [1.004, 8.341, 1.884], [9.361, 8.179, 10.376], [1.33, 2.44, 0.905], [3.714, 2.956, 8.853], [1.156, 3.671, 9.868], [6.159, 2.754, 3.348], [4.801, 8.932, 7.687], [2.442, 0.438, 9.55], [11.214, 5.007, 2.307]], "Si": [[5.975, 9.0, 8.785], [5.345, 1.583, 6.415], [3.322, 3.488, 7.353], [7.768, 2.608, 3.287], [10.056, 11.034, 10.608], [2.187, 10.827, 5.588], [8.708, 7.818, 0.491]]}}, "run_times": ["melt and quench on the learned potential PET-MAD-S 1.6 (with VASP's single points, to correct its pressure), 6 runs (99 to 102 atoms): 6,385 to 8,451 s each on 4 vCPUs (AMD EPYC).", "r²SCAN+rVV10 relaxation in VASP, 6 runs (99 to 102 atoms): 330 to 968 s each on 16 vCPUs (AMD EPYC, Intel Xeon).", "r²SCAN response to a field in VASP, 4 runs (99 to 102 atoms): 1,088 to 2,795 s each on 16 vCPUs (AMD EPYC, Intel Xeon).", "r²SCAN+rVV10 force constants in VASP, 4 runs (99 to 102 atoms): 605 to 916 s each on 16 vCPUs (AMD EPYC, Intel Xeon).", "r²SCAN+rVV10 elastic constants in VASP, 6 runs (99 to 102 atoms): 992 to 1,890 s each on 16 vCPUs (AMD EPYC, Intel Xeon).", "HSE06 levels in VASP, 4 runs (99 to 102 atoms): 275 to 429 s each on 16 vCPUs (AMD EPYC, Intel Xeon).", "r²SCAN optical spectrum in VASP, 4 runs (99 to 102 atoms): 798 to 1,214 s each on 16 vCPUs (AMD EPYC)."]}